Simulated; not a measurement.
{"formula": "SrCaPd2Ga2", "space_group": "P-3m1", "property": "Bader charges", "method": {"name": "r²SCAN, with Bader's analysis of the density", "program": "our DFT code", "known_error": "In our tests on over 100 crystals, our DFT code's and VASP's mean charges of an element differed by 0.01 e in the median, and by about 0.3 e at most, in perchlorates, where our DFT code's match a calculation with all the electrons."}, "notes": ["A Bader charge is not an oxidation state: in a salt it's usually smaller, and in an alloy it also counts how the atoms share the space.", "Our own script averages the atoms' charges, and gives any maximum of the density on a bond between two like atoms of a non-metal or metalloid to those atoms.", "Electrons between the atoms, as in an electride, count as an atom's unless the density has a maximum there."], "values": {"mean_charges_e": {"Sr": 1.39, "Ca": 1.39, "Pd": -1.22, "Ga": -0.18}, "mean_basin_volumes_Å3": {"Sr": 20.1, "Ca": 13.7, "Pd": 29.0, "Ga": 22.5}}, "structure": {"cell": {"a": 4.368, "c": 8.274}, "sites": [["Sr", "1a", 0, 0, 0], ["Ca", "1b", 0, 0, 0.5], ["Pd", "2d", "1/3", "2/3", 0.2736], ["Ga", "2d", "1/3", "2/3", 0.7279]], "relaxed_in": "r²SCAN", "starting_structure": "a calculated one from the Alexandria database"}, "ground_state": {"method": "r²SCAN", "program": "our DFT code", "energy_above_hull_meV_per_atom": 48, "magnetic_order": "none"}, "run_times": {"this_property": ["Our DFT code, r²SCAN single point with Bader charges (6 atoms, 726 k-points): 15 s on 4 vCPUs (AMD EPYC)."]}}